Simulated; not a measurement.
{"formula": "Sr3RuO6", "space_group": "R-3", "property": "surface energy and work function", "of": {"face": "(2 1 -3 4)", "termination": "Sr, with SrO6 at 0.19 Å, Sr at 0.39 Å and 2 Ru at 0.47 Å beneath it as cut"}, "method": {"name": "r²SCAN on a slab", "program": "dft", "known_error": "In our r²SCAN tests on four faces of Fe and Ni, work functions were 0.25 to 1.0 eV too low, and Fe's mean surface energy matched measurement; other magnets' are untested."}, "notes": ["The slab was started in the crystal's magnetic order, and no other was tried at the face.", "The surface stress is rough: in our test on one face of a metal, it went from 0.8 to 1.9 N/m with the mesh and the thickness.", "The moments are sizes, for each element's outermost atoms, however deep those lie. Each is within a sphere whose radius is about 0.4 of its atom's shortest bond, so a change in that bond at the face changes the value by that alone.", "The cut breaks 10.8 Sr–O (2.46 to 2.56 Å) and 2.7 Ru–O (1.93 Å) bonds per nm², for the two new faces together.", "The slab is bare and stoichiometric. A learned potential (PET-OMat) chose its cut and starting positions, from which r²SCAN relaxed it. A reconstruction may have been missed, and no other thickness was tried.", "The remaining notes are on the crystal's structure and ground state.", "Without a U, r²SCAN can turn an insulating oxide or halide with moments into a metal.", "r²SCAN can give a metal moments that are too large, or that the real one lacks, and can choose the wrong order."], "caution": "Some of these results are doubtful; see the notes after them.", "values": {"surface_energy_J_per_m2": 0.72, "work_function_eV": 4.15, "tensile_surface_stress_averaged_over_directions_N_per_m": -0.2, "outer_atoms_move_out_from_slab_middle_A": {"Sr": -0.3}, "moment_within_spheres_of_topmost_atoms_μB": {"Ru": {"least": 0.53, "greatest": 0.88}}, "their_moment_within_spheres_in_the_crystal_μB": {"Ru": 1.11}}, "structure": {"cell": {"a": 9.814, "c": 11.336}, "sites": [["Sr", "18f", 0.0414, 0.2696, 0.2021], ["Ru", "3a", 0, 0, 0], ["Ru", "3b", 0, 0, 0.5], ["O", "18f", 0.0256, 0.1755, 0.4061], ["O", "18f", 0.0266, 0.1728, 0.9018]], "relaxed_in": "r²SCAN", "starting_structure": "a calculated one from the Alexandria database", "slab": {"atoms": 100, "thickness_A": 10.6, "surface_cell": {"a": 6.81, "b": 21.78, "gamma": 88.6}}}, "ground_state": {"method": "r²SCAN", "program": "dft", "energy_above_hull_meV_per_atom": 49, "magnetic_order": "ferromagnetic"}, "notes_on_the_results": {"notes": ["Relaxing moves O atoms by up to 1.2 Å, so the values are of a face that has rearranged, and may no longer end as it was cut.", "The remaining notes are on the crystal's structure and ground state.", "The crystal lies 49 meV per atom above another structure of this formula, one built by analogy with a form of Sr₃WO₆, in space group P1.", "The Ru ions lie on a symmetry axis and, by a rough count from the net moment, may have their d level partly filled. Uniform strains that split it led to no clearly lower state, but no run started from a Jahn–Teller distortion that alternates from ion to ion. So r²SCAN could have missed a gap that needs such a distortion, or an order of the orbitals or charges.", "The ground state leaves out spin–orbit coupling, which is strong on Ru, and can change or remove the moments, and with them the order and any gap."]}, "run_times": {"this_property": ["The learned potential PET-OMat, first guess at the structure, which DFT may not use (20 atoms): 8 s on 4 vCPUs (AMD EPYC).", "The learned potential PET-OMat, screening and relaxations of candidate slabs, 4 runs: from 1.7 min (at most 96 atoms, 1 face) to 4.8 min (at most 170 atoms, 2 faces) on 16 vCPUs, summing to 15 min.", "r²SCAN relaxation in a fixed cell, 4 runs (spin-polarised, cell with vacuum): from 4.9 min (40 atoms, 36 k-points, 6 steps) to 8.4 min (60 atoms, 24 k-points, 12 steps) on 16 vCPUs (AMD EPYC), summing to 25 min.", "r²SCAN single point, 7 runs (spin-polarised): from 1.9 min (20 atoms, 640 k-points) to 8.6 min (100 atoms, 24 k-points, cell with vacuum) on 16 vCPUs (AMD EPYC), summing to 31 min.", "Together these used 19 vCPU-hours.", "These runs were for 4 cuts of its faces together."]}}